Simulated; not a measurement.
{"formula": "Cu3Ta7O19", "space_group": "P6_3/m", "property": "core-level binding energy in X-ray photoemission", "of": {"line": "Ta 4f7/2"}, "method": {"name": "HSE06 without the valence electrons' spin–orbit coupling, with a core electron taken out of one atom in a supercell of 174 atoms, and the valence electrons relaxed (ΔSCF)", "program": "dft", "known_error": "In our tests without moments, this calculation in HSE06 put 15 measured lines of elements past Ti too low by 0.4 to 2.8 eV, so only differences between one element's crystals should be set against measurements."}, "notes": ["The hole leaves the supercell charged. The DFT code adds 0.22 eV for its periodic images, with the electrons' permittivity of 5.9 to 6.3 that it gives in r²SCAN.", "Counted from the valence band's top, an energy tells as much of that top as of the atom's charge, and a spectrum that is counted from the Fermi level would lie higher.", "By the DFT code's own estimate, its PAW data for the atom with the hole could move these energies by up to 0.25 eV.", "The sites of Ta are numbered as the structure lists them, and a value without a site is the mean over its atoms.", "The energies are the calculation's own, with no measured line to set their scale. In the supercell, the DFT code's search for a lower state of the electrons was off. Satellites, vibrations and surfaces are left out.", "The remaining notes are on the crystal's structure and ground state.", "r²SCAN binds monovalent Cu in oxides too weakly against divalent Cu and the metal, by about 0.1 eV for each Cu atom in our test against measurement. So it makes Cu₂O unstable against CuO and Cu, though the real one is stable.", "r²SCAN puts Cu's and Ag's filled d levels too high, so such a compound's gap is typically 0.8 to 1.5 eV too narrow, and can close."], "structure": {"cell": {"a": 6.229, "c": 20.213}, "sites": [["Cu", "6g", 0.5, 0, 0], ["Ta", "2b", 0, 0, 0], ["Ta", "12i", 0.0295, 0.3354, 0.1566], ["O", "4e", 0, 0, 0.1623], ["O", "4f", "1/3", "2/3", 0.1376], ["O", "6h", 0.0749, 0.362, 0.25], ["O", "12i", 0.029, 0.2773, 0.0563], ["O", "12i", 0.0855, 0.4196, 0.6543]], "relaxed_in": "r²SCAN", "starting_structure": "a calculated one from the Materials Project"}, "values": {"binding_energy_from_the_valence_band_top_eV": 24.64, "binding_energy_from_the_valence_band_top_by_site_eV": {"Ta1": 24.78, "Ta2": 24.61}, "counted_from": "the valence band's top"}, "ground_state": {"method": "r²SCAN", "program": "dft", "energy_above_hull_meV_per_atom": 20, "magnetic_order": "none"}, "notes_on_the_results": {"notes": ["The same calculation in plain r²SCAN gives a mean of 25.65 eV. Part of that difference is the core's own, and alike in all of the element's crystals."]}, "run_times": {"this_property": ["HSE06 single point (58 atoms, 12 k-points): 70 s on 16 vCPUs (AMD EPYC).", "r²SCAN DFPT permittivity and Born charges with their ground state (58 atoms, 50 k-points, further k-points of its own for the field's response): 2.8 min on 16 vCPUs (AMD EPYC).", "pydefect, image-charge correction: 2 s on 4 vCPUs (AMD EPYC).", "HSE06 ΔSCF core-level binding energy from a ground state and a spin-polarised core-hole run, 2 runs (174 atoms, 4 k-points): 94 min to 4.0 h each on 32 vCPUs (Intel Xeon).", "r²SCAN single point (58 atoms, 12 k-points): 22 s on 4 vCPUs (AMD EPYC).", "r²SCAN ΔSCF core-level binding energy from a ground state and a spin-polarised core-hole run, 2 runs (174 atoms, 4 k-points): 7.3 to 8.7 min each on 16 vCPUs (AMD EPYC).", "Together these used 183 vCPU-hours."]}}